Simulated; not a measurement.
{"formula": "ScMg5Pd2", "space_group": "Immm", "property": "relaxed structure and formation energy", "method": {"name": "r²SCAN", "program": "dft", "known_error": "On alloys and other crystals with few anions or none in our tests, it missed measured formation enthalpies by 0.05 eV per atom and volumes by 1.5% on average. Its competing phases and elements may have used any of our builds. Put on one zero, their energies agreed within 0.13 meV per atom in nine of ten, but about one magnetic run in fifty ended in another state."}, "notes": ["A learned potential took the relaxation's first steps, and DFT finished it. No distortion of lower symmetry was looked for, except any that an order of spins or orbitals brings, so the crystal may be unstable against one.", "The hull is built from a list of measured and predicted phases of these elements, in the same method. Most of those were relaxed by a learned potential and then loosely by DFT, which in a few left the potential's cell as it was.", "In our tests the cohesive energies of 22 transition metals missed by 0.4 eV per atom on average, and a compound carries its elements' errors in proportion.", "The states at the Fermi level are averaged over about 0.1 eV.", "A label such as Mg1 counts that element's sites, in the structure's order.", "The formation energy is relative to hcp Sc (ferromagnetic in r²SCAN, unlike the real metal; the moments lower that metal by about 40 meV per Sc atom), hcp Mg and fcc Pd (ferromagnetic in r²SCAN, unlike the real metal; the moments lower that metal by about 10 meV per Pd atom).", "Our list of phases has no other structure of this formula, so none was compared."], "structure": {"cell": {"a": 3.407, "b": 8.707, "c": 10.574}, "sites": [["Sc", "2a", 0, 0, 0], ["Mg", "2d", 0.5, 0, 0.5], ["Mg", "8l", 0, 0.2026, 0.3527], ["Pd", "4j", 0.5, 0, 0.2211]], "relaxed_in": "r²SCAN", "before_relaxation": {"source": "a calculated one from the Alexandria database", "space_group": "Immm", "cell": {"a": 3.434, "b": 8.822, "c": 10.512}, "sites": [["Sc", "2a", 0, 0, 0], ["Mg", "2d", 0.5, 0, 0.5], ["Mg", "8l", 0, 0.2049, 0.3539], ["Pd", "4j", 0.5, 0, 0.2231]]}}, "values": {"formation_energy_eV_per_atom": -0.345, "energy_above_hull_meV_per_atom": 105, "cohesive_energy_eV_per_atom": 2.94, "band_gap_eV": 0.0, "states_at_fermi_level_per_eV_per_atom": 0.5, "unenhanced_sommerfeld_coefficient_mJ_per_K2_per_mol_of_atoms": 1.19, "density_g_per_cm3": 4.02, "volume_Å3_per_atom": 19.6, "magnetic_order": "none", "dimensions_of_bonding": 3, "is_polar": false, "nearest_neighbours_Å": {"Mg–Pd": 2.7, "Mg–Mg": 2.88, "Sc–Pd": 2.89}, "neighbours": {"Sc": "4 Pd at 2.89 Å, 2 Sc at 3.41 Å and 8 Mg at 3.47 Å", "Mg1": "10 Mg (8 at 2.90 and 2 at 3.41 Å) and 2 Pd at 2.95 Å [distorted cuboctahedron]", "Mg2": "3 Pd (1 at 2.70 and 2 at 2.82 Å), 7 Mg at 2.88 to 3.41 Å and 2 Sc at 3.47 Å", "Pd": "7 Mg (2 at 2.70, 4 at 2.82 and 1 at 2.95 Å) and 2 Sc at 2.89 Å"}, "shortest_distances_of_other_pairs_Å": {"Pd–Pd": 3.41}, "lowest_mixture_of_other_formulas": [{"formula": "Mg26Pd7", "space_group": "Fm-3", "share_of_atoms": 0.589, "formation_energy_eV_per_atom": -0.366, "structure_is_by_analogy": true}, {"formula": "Sc2MgPd2", "space_group": "P4/mbm", "share_of_atoms": 0.242, "formation_energy_eV_per_atom": -0.738, "structure_is_from": "OQMD"}, {"formula": "ScMg4Pd", "space_group": "Cmmm", "share_of_atoms": 0.168, "formation_energy_eV_per_atom": -0.326, "structure_is_by_analogy": true}], "energy_above_that_mixture_meV_per_atom": 105}, "notes_on_the_results": {"notes": ["No lower state came from starting with parallel or opposed spins."]}, "run_times": {"relaxation_and_ground_state": ["The learned potential PET-MAD, first guess at the structure, which DFT may not use (8 atoms): 13 s on 4 vCPUs (AMD EPYC).", "r²SCAN single point, 6 runs (8 atoms): from 8 s (192 k-points, light settings) to 28 s (192 k-points, spin-polarised, light settings) on 4 vCPUs (Intel Xeon), summing to 99 s.", "r²SCAN single point, 3 runs (16 atoms, 96 k-points, spin-polarised, light settings): 8 to 15 s each on 16 vCPUs, summing to 37 s.", "r²SCAN relaxation, 2 runs (8 atoms): 7 s (288 k-points, 4 steps) and 22 s (576 k-points, 5 steps) on 16 vCPUs.", "r²SCAN single point with band energies (8 atoms, 288 k-points, bands at 218 k-points): 7 s on 16 vCPUs (AMD EPYC).", "Together these used 27 vCPU-minutes."]}}